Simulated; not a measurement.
{"formula": "ScTaAl", "space_group": "P4/nmm", "property": "Bader charges", "method": {"name": "r²SCAN, with Bader's analysis of the density", "program": "our DFT code", "known_error": "In our tests on over 100 crystals, our DFT code's and VASP's mean charges of an element differed by 0.01 e in the median, and by about 0.3 e at most, in perchlorates, where our DFT code's match a calculation with all the electrons."}, "notes": ["A Bader charge is not an oxidation state: in a salt it's usually smaller, and in an alloy it also counts how the atoms share the space.", "Our own script averages the atoms' charges, and gives any maximum of the density on a bond between two like atoms of a non-metal or metalloid to those atoms.", "Electrons between the atoms, as in an electride, count as an atom's unless the density has a maximum there.", "The values leave out spin–orbit coupling."], "values": {"mean_charges_e": {"Sc": 1.47, "Ta": -0.37, "Al": -1.11}, "mean_basin_volumes_Å3": {"Sc": 13.0, "Ta": 21.6, "Al": 25.9}}, "structure": {"origin_choice": 2, "cell": {"a": 3.989, "c": 7.6}, "sites": [["Sc", "2c", 0.25, 0.25, 0.3382], ["Ta", "2a", 0.75, 0.25, 0], ["Al", "2c", 0.25, 0.25, 0.7394]], "relaxed_in": "r²SCAN", "starting_structure": "a calculated one from the Alexandria database"}, "ground_state": {"method": "r²SCAN", "program": "our DFT code", "energy_above_hull_meV_per_atom": 95, "magnetic_order": "none"}, "run_times": {"this_property": ["Our DFT code, r²SCAN single point with Bader charges (6 atoms, 810 k-points): 23 s on 4 vCPUs (AMD EPYC)."]}}